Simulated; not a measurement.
{"material": "Zr(0001) on ThO₂(111) (fluorite structure)", "family": "metal films on oxides and halides", "design": {"metal": "Zr(0001)", "substrate": "ThO2(111)"}, "interface": "Zr(0001) on ThO₂(111) (fluorite structure)", "metal_structure": "hcp", "model": "A clean film on a clean face, at 0 K. It is strained to a common cell with at least six of its atoms to a layer, and never to a smaller one or a multiple of that, even where the two lattices match, so it usually meets the face at many different sites. The work of adhesion is the work to part them, or twice the metal's surface energy if that is less. The contact angle follows from it by the Young–Dupré equation.", "method": "r²SCAN+rVV10 with PAW at 450 eV, in the DFT code. The learned potential PET-MAD searched for the face's reconstruction and the film's placing, and DFT relaxed the lowest that it found, with the ceramic's lower half held and the film's outer layers rigid. There is no dipole correction. Each material's crystal and surface energy, and an insulator's band edges, were calculated once beforehand, and aren't among this design's timed runs.", "check_against_measurements": {"summary": "The work of adhesion was compared with published wetting, mostly read at second hand (Harding 1970, Ogino 1973, Li 1992, Gladkikh 2015, and others). Nearly all is of liquid drops, whose works were divided by 0.78, the median ratio of the liquids' measured tensions to the calculated surface energies. On 46 pairs, changes were 0.73 J/m² off, against 0.84 for predicting none, but changes of substrate alone were no better than predicting none, and Fe, Co and Ni on silica came out about 1 J/m² too low. So the least change is supported only for a change of metal. A single contact angle, fitted to all pairs, does better, at 0.60. Pairs that reacted in the laboratory were left out, though some are allowed here, such as Ti on MgO. The angle was not scored, and the height and the barrier are unchecked. Three pairs that were found later, on Y₂O₃ and BaTiO₃, were missed by 0.4 to 0.6 J/m², and leave those figures nearly as they are. Only 16 of the listed crystals were compared, so the rest are unchecked, as are films of Sb, Bi and compounds.", "properties": {"work of adhesion": {"bar": "missed, with an error in a change of 0.73 J/m² where at most 0.45 was allowed, and 73% of signs right where 80% were needed", "least_change_taken_as_resolved": "0.8 J/m²"}}, "failed": {"a work of adhesion's change between two substrates": "an error in a change of 0.68 J/m², against a bar of 0.45 and 0.60 for predicting no change"}}, "work_of_adhesion_J_per_m2": 1.57, "work_to_part_J_per_m2": 1.57, "work_to_part_before_sides_relax_J_per_m2": 2.72, "work_to_part_by_PET_MAD_J_per_m2": 1.29, "given_back_as_sides_relax_J_per_m2": {"film": 0.23, "ceramic": 0.93}, "contact_angle_degrees": 101, "metal_surface_energy_J_per_m2": 1.95, "ceramic_surface_energy_mean_of_both_faces_J_per_m2": 1.17, "first_layer_above_highest_ceramic_atom_angstrom": 1.27, "first_layer_to_nearest_ceramic_atom": {"Zr–O": {"least_angstrom": 2.22, "mean_angstrom": 2.33, "film_atoms": 13, "film_atoms_near_the_least": 12, "near_means_within_angstrom": 0.35}, "Zr–Th": {"least_angstrom": 3.11, "mean_angstrom": 3.42, "film_atoms": 13, "film_atoms_near_the_least": 8, "near_means_within_angstrom": 0.35}}, "in_the_top_angstrom_of_a_cell_of_the_bare_face": "1 O and 1 Th", "area_angstrom2": 121.6, "film_principal_strains": [0.0166, 0.0166], "angle_as_laid_between_film_shortest_in_plane_bond_and_face_shortest_repeat_degrees": 13.9, "k_mesh": [3, 3, 1], "electron_barrier_with_HSE06_edges_eV": 1.49, "ceramic_HSE06_gap_on_its_mesh_eV": 6.26, "barrier_range_over_the_middle_atoms_eV": 0.33, "barrier_definition": "The bulk's HSE06 conduction edge, lined up on the electrostatic potential at the slab's middle atoms, less the slab's r²SCAN+rVV10 Fermi level. The range is the span of those atoms' line-ups. That span is between single sites of a thin, relaxed slab, and isn't the mean's error. In 173 test designs the innermost atoms alone moved the mean by at most about 0.25 eV.", "bulk_HSE06_and_r2SCAN_edges_seconds_on_16_CPUs": 8, "structure_relaxed_by_PET_MAD": {"cell_angstrom": [[5.926, 10.264, 0.0], [-11.852, 0.0, 0.0], [0.0, 0.0, 28.903]], "elements": ["O", "O", "O", "O", "O", "O", "O", "O", "O", "Th", "Th", "Th", "Th", "Th", "Th", "Th", "Th", "Th", "O", "O", "O", "O", "O", "O", "O", "O", "O", "O", "O", "O", "O", "O", "O", "O", "O", "O", "Th", "Th", "Th", "Th", "Th", "Th", "Th", "Th", "Th", "O", "O", "O", "O", "O", "O", "O", "O", "O", "O", "O", "O", "O", "O", "O", "O", "O", "O", "Th", "Th", "Th", "Th", "Th", "Th", "Th", "Th", "Th", "O", "O", "O", "O", "O", "O", "O", "O", "O", "Zr", "Zr", "Zr", "Zr", "Zr", "Zr", "Zr", "Zr", "Zr", "Zr", "Zr", "Zr", "Zr", "Zr", "Zr", "Zr", "Zr", "Zr", "Zr", "Zr", "Zr", "Zr", "Zr", "Zr", "Zr", "Zr", "Zr", "Zr", "Zr", "Zr", "Zr", "Zr", "Zr", "Zr", "Zr", "Zr", "Zr", "Zr", "Zr", "Zr", "Zr", "Zr", "Zr", "Zr", "Zr", "Zr", "Zr", "Zr", "Zr", "Zr", "Zr", "Zr"], "positions_angstrom": [[-3.952, 2.282, 5.5], [-1.977, 5.703, 5.5], [-0.001, 9.124, 5.5], [-0.001, 2.282, 5.5], [1.974, 5.703, 5.5], [3.949, 9.124, 5.5], [-7.902, 2.282, 5.5], [-5.927, 5.703, 5.5], [-3.952, 9.124, 5.5], [-5.928, 1.142, 6.263], [-3.953, 4.563, 6.263], [-1.977, 7.984, 6.263], [-1.977, 1.142, 6.263], [-0.002, 4.563, 6.263], [1.973, 7.984, 6.263], [-9.878, 1.142, 6.263], [-7.903, 4.563, 6.263], [-5.928, 7.984, 6.263], [-7.902, -0.0, 7.082], [-5.927, 3.421, 7.082], [-3.952, 6.842, 7.082], [-3.952, -0.0, 7.082], [-1.977, 3.421, 7.082], [-0.001, 6.842, 7.082], [-0.001, -0.0, 7.082], [1.974, 3.421, 7.082], [3.949, 6.842, 7.082], [-5.926, 1.14, 8.637], [-3.951, 4.561, 8.637], [-1.975, 7.982, 8.637], [-1.975, 1.14, 8.637], [-0.0, 4.561, 8.637], [1.975, 7.982, 8.637], [-9.876, 1.14, 8.637], [-7.901, 4.561, 8.637], [-5.926, 7.982, 8.637], [-7.901, 0.0, 9.46], [-5.926, 3.421, 9.46], [-3.95, 6.842, 9.46], [-3.95, 0.0, 9.46], [-1.975, 3.421, 9.46], [-0.0, 6.842, 9.46], [0.0, 0.0, 9.46], [1.975, 3.421, 9.46], [3.95, 6.842, 9.46], [-3.972, 2.274, 10.301], [-2.013, 5.725, 10.338], [0.004, 9.132, 10.329], [0.036, 2.255, 10.319], [1.943, 5.75, 10.309], [3.928, 9.107, 10.335], [-7.916, 2.265, 10.314], [-5.888, 5.681, 10.361], [-3.916, 9.133, 10.302], [-7.874, 0.006, 11.988], [-5.988, 3.376, 12.005], [-4.008, 6.955, 12.091], [-3.979, -0.016, 11.985], [-2.01, 3.421, 11.844], [-0.046, 6.907, 11.976], [-11.806, -0.204, 11.964], [-9.756, 3.557, 11.95], [-7.885, 6.757, 12.023], [-3.885, 2.262, 12.699], [-2.014, 5.67, 12.718], [0.035, 9.16, 12.772], [0.007, 2.311, 12.675], [1.85, 5.788, 12.726], [3.945, 9.119, 12.714], [-7.953, 2.277, 12.704], [-5.878, 5.612, 12.745], [-3.874, 9.224, 12.727], [-6.217, 1.005, 14.144], [-3.897, 4.451, 13.44], [-1.739, 8.149, 14.113], [-1.885, 1.136, 13.359], [-0.118, 4.535, 13.386], [1.893, 7.937, 13.786], [-9.905, 1.253, 13.444], [-7.433, 4.566, 14.398], [-6.737, 7.724, 14.467], [1.217, 10.785, 15.84], [-7.615, 11.531, 15.515], [2.226, 14.271, 15.586], [-1.729, 9.943, 15.686], [-4.2, 11.978, 15.591], [-6.312, 14.549, 15.544], [-2.927, 7.137, 15.758], [-0.76, 13.065, 15.634], [-3.183, 15.121, 15.829], [-11.628, 7.426, 15.698], [-0.272, 16.259, 15.864], [-8.634, 8.118, 15.677], [-5.471, 8.976, 15.805], [-10.226, 8.824, 18.225], [-7.124, 9.646, 18.183], [-9.239, 12.135, 18.227], [-1.491, 8.086, 18.256], [-3.795, 10.302, 18.22], [-6.018, 12.746, 18.172], [3.6, 15.238, 18.196], [-0.597, 11.238, 18.284], [-2.815, 13.451, 18.197], [-5.111, 15.922, 18.241], [0.343, 14.368, 18.243], [-7.915, 6.481, 18.266], [-4.723, 7.222, 18.291], [1.235, 10.676, 20.834], [-7.426, 11.465, 20.834], [2.147, 13.834, 20.834], [-1.956, 9.886, 20.834], [-4.235, 12.255, 20.834], [-6.514, 14.623, 20.834], [-2.867, 6.728, 20.834], [-1.044, 13.044, 20.834], [-3.323, 15.413, 20.834], [-11.528, 7.518, 20.834], [-0.132, 16.202, 20.834], [-8.337, 8.307, 20.834], [-5.146, 9.097, 20.834], [-10.161, 8.833, 23.403], [-6.97, 9.623, 23.403], [-9.249, 11.991, 23.403], [-1.5, 8.044, 23.403], [-3.779, 10.412, 23.403], [-6.058, 12.781, 23.403], [3.514, 15.15, 23.403], [-0.588, 11.202, 23.403], [-2.867, 13.57, 23.403], [-5.146, 15.939, 23.403], [0.324, 14.36, 23.403], [-7.881, 6.465, 23.403], [-4.691, 7.254, 23.403]]}, "structure_relaxed_by_DFT": {"cell_angstrom": [[5.926, 10.264, 0.0], [-11.852, 0.0, 0.0], [0.0, 0.0, 28.903]], "elements": ["O", "O", "O", "O", "O", "O", "O", "O", "O", "Th", "Th", "Th", "Th", "Th", "Th", "Th", "Th", "Th", "O", "O", "O", "O", "O", "O", "O", "O", "O", "O", "O", "O", "O", "O", "O", "O", "O", "O", "Th", "Th", "Th", "Th", "Th", "Th", "Th", "Th", "Th", "O", "O", "O", "O", "O", "O", "O", "O", "O", "O", "O", "O", "O", "O", "O", "O", "O", "O", "Th", "Th", "Th", "Th", "Th", "Th", "Th", "Th", "Th", "O", "O", "O", "O", "O", "O", "O", "O", "O", "Zr", "Zr", "Zr", "Zr", "Zr", "Zr", "Zr", "Zr", "Zr", "Zr", "Zr", "Zr", "Zr", "Zr", "Zr", "Zr", "Zr", "Zr", "Zr", "Zr", "Zr", "Zr", "Zr", "Zr", "Zr", "Zr", "Zr", "Zr", "Zr", "Zr", "Zr", "Zr", "Zr", "Zr", "Zr", "Zr", "Zr", "Zr", "Zr", "Zr", "Zr", "Zr", "Zr", "Zr", "Zr", "Zr", "Zr", "Zr", "Zr", "Zr", "Zr", "Zr"], "positions_angstrom": [[-3.952, 2.282, 5.5], [-1.977, 5.703, 5.5], [-0.001, 9.124, 5.5], [-0.001, 2.282, 5.5], [1.974, 5.703, 5.5], [3.949, 9.124, 5.5], [-7.902, 2.282, 5.5], [-5.927, 5.703, 5.5], [-3.952, 9.124, 5.5], [-5.928, 1.142, 6.263], [-3.953, 4.563, 6.263], [-1.977, 7.984, 6.263], [-1.977, 1.142, 6.263], [-0.002, 4.563, 6.263], [1.973, 7.984, 6.263], [-9.878, 1.142, 6.263], [-7.903, 4.563, 6.263], [-5.928, 7.984, 6.263], [-7.902, -0.0, 7.082], [-5.927, 3.421, 7.082], [-3.952, 6.842, 7.082], [-3.952, -0.0, 7.082], [-1.977, 3.421, 7.082], [-0.001, 6.842, 7.082], [-0.001, -0.0, 7.082], [1.974, 3.421, 7.082], [3.949, 6.842, 7.082], [-5.926, 1.14, 8.637], [-3.951, 4.561, 8.637], [-1.975, 7.982, 8.637], [-1.975, 1.14, 8.637], [-0.0, 4.561, 8.637], [1.975, 7.982, 8.637], [-9.876, 1.14, 8.637], [-7.901, 4.561, 8.637], [-5.926, 7.982, 8.637], [-7.901, 0.0, 9.46], [-5.926, 3.421, 9.46], [-3.95, 6.842, 9.46], [-3.95, 0.0, 9.46], [-1.975, 3.421, 9.46], [0.0, 6.842, 9.46], [0.0, 0.0, 9.46], [1.975, 3.421, 9.46], [3.95, 6.842, 9.46], [-3.962, 2.276, 10.279], [-1.997, 5.728, 10.286], [0.01, 9.124, 10.285], [0.028, 2.253, 10.266], [1.948, 5.726, 10.283], [3.926, 9.124, 10.289], [-7.915, 2.265, 10.29], [-5.889, 5.676, 10.286], [-3.908, 9.144, 10.259], [-7.853, -0.021, 11.92], [-5.986, 3.389, 11.902], [-4.011, 6.967, 11.941], [-4.01, 0.007, 11.916], [-1.965, 3.421, 11.796], [-0.033, 6.906, 11.919], [-11.794, -0.17, 11.874], [-9.808, 3.486, 11.871], [-7.855, 6.767, 11.876], [-3.892, 2.278, 12.701], [-2.002, 5.677, 12.674], [0.052, 9.138, 12.739], [0.003, 2.287, 12.652], [1.923, 5.726, 12.703], [3.94, 9.146, 12.694], [-7.946, 2.314, 12.709], [-5.885, 5.609, 12.71], [-3.875, 9.22, 12.691], [-6.21, 1.03, 14.029], [-3.883, 4.528, 13.235], [-1.803, 8.169, 14.048], [-1.936, 1.135, 13.247], [-0.091, 4.591, 13.343], [1.998, 7.918, 13.508], [-9.817, 1.169, 13.415], [-7.743, 4.506, 14.037], [-6.898, 7.667, 14.382], [1.198, 10.639, 15.871], [-7.625, 11.57, 15.485], [2.099, 14.461, 15.507], [-1.748, 10.074, 15.592], [-4.362, 11.94, 15.587], [-6.302, 14.427, 15.5], [-3.101, 7.283, 15.745], [-0.613, 13.064, 15.586], [-3.237, 15.011, 15.786], [-11.876, 7.356, 15.735], [-0.406, 16.212, 15.769], [-8.852, 8.0, 15.602], [-5.652, 8.923, 15.743], [-10.297, 8.734, 18.205], [-7.305, 9.677, 18.075], [-9.298, 12.199, 18.096], [-1.554, 8.124, 18.177], [-3.875, 10.243, 18.088], [-6.082, 12.718, 18.157], [3.593, 15.275, 18.068], [-0.686, 11.236, 18.208], [-2.86, 13.372, 18.111], [-5.176, 15.889, 18.169], [0.208, 14.349, 18.192], [-7.924, 6.495, 18.188], [-4.848, 7.147, 18.219], [1.152, 10.664, 20.742], [-7.508, 11.454, 20.742], [2.064, 13.822, 20.742], [-2.038, 9.875, 20.742], [-4.318, 12.243, 20.742], [-6.597, 14.612, 20.742], [-2.95, 6.717, 20.742], [-1.127, 13.033, 20.742], [-3.406, 15.401, 20.742], [-11.611, 7.506, 20.742], [-0.215, 16.191, 20.742], [-8.42, 8.296, 20.742], [-5.229, 9.085, 20.742], [-10.243, 8.822, 23.311], [-7.053, 9.612, 23.311], [-9.332, 11.98, 23.311], [-1.583, 8.033, 23.311], [-3.862, 10.401, 23.311], [-6.141, 12.77, 23.311], [3.432, 15.138, 23.311], [-0.671, 11.191, 23.311], [-2.95, 13.559, 23.311], [-5.229, 15.928, 23.311], [0.241, 14.349, 23.311], [-7.964, 6.454, 23.311], [-4.773, 7.243, 23.311]]}, "notes_on_the_results": {"warnings": ["The ceramic's top, from which the height is taken, is at its highest O, and 0.96 Å above the bare face's. Of the atoms in its outer 1 Å, 4 of 9 O have risen by 0.61 to 0.96 Å and 2 of 9 O have sunk by 0.17 to 0.18 Å. The rest have kept their heights within 0.1 Å."]}, "run_times": ["search of a film's placings with PET-MAD (133 atoms): 186 s on 16 vCPUs (AMD EPYC).", "r²SCAN+rVV10 relaxation of a slab, 5 runs (52 to 133 atoms): 49 to 1,492 s each on 16 vCPUs (AMD EPYC, Intel Xeon).", "r²SCAN+rVV10 levels of a slab (133 atoms): 164 s on 16 vCPUs (AMD EPYC)."]}